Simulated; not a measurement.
{"series": "Core levels of the products of the adsorption of CF2 on fluorinated SiO₂", "what_changes": "its form and face", "about": "These values are gathered from the members' own records, and the series may have further members that aren't given here. A pair of members is compared in the methods that have both. The methods disagree on it if two put it in opposite orders, each by more than any stated margin, and it's otherwise too close to tell if one is within that margin. Signs are counted likewise. A percentage is null where the mean size is within the margin. Agreement between methods doesn't show that they're right.", "quantities": [{"quantity": "C 1s binding energy from the clean face's vacuum level, in eV", "methods_and_checks": ["Plane-wave PAW DFT in VASP 6.6.1, as the difference of total energies with and without a core hole, corrected on a surface for the hole's periodic images. Each functional takes the same structure, which r²SCAN+rVV10 in our DFT code relaxed, mostly from a learned potential's proposal. Each element's binding energies are tied to one measured line, so the functionals' agreement on their size shows little, and it's their changes between members that test them. The runs have a frozen core, and on our test molecules r²SCAN's 2p shifts of Al, Si, P and S were on average 6 to 7% larger than all-electron PySCF's, by up to 0.6 eV, and some metals' were off by as large a share or more. A small shift whose initial- and final-state parts nearly cancel can be off by a larger one. A member with unlike atoms of an element gives the sort that its note names. Unless the quantity names an element, that atom can be of another element from one member to the next, as the one that binds comes first. Outside metals each face has its own zero, its vacuum level, so a change of binding energy between faces includes that of their potentials, and spectra wouldn't show it as it stands. Members can differ in their site and coverage, and their own records have the known errors."], "members": [{"member": "α-cristobalite SiO₂(101) with 4.9 F per nm²", "note": "1s of C in CF2, bonded to 2 F, and to F and Si of the surface; its sort is unchecked against measurements", "r²SCAN": 297.59, "HSE06": 297.84, "PBEsol": 297.43}, {"member": "amorphous SiO₂ with 4.1 F per nm²", "note": "1s of C in CF2, bonded to 2 F, and to O and Si of the surface; its sort is unchecked against measurements", "r²SCAN": 296.66, "HSE06": 296.91, "PBEsol": 296.51}], "agreement": {"margin": 0.1, "all methods": {"on_each_member's_sign": {"agree": 2, "disagree": 0}, "on_each_pair's_order": {"agree": 1, "disagree": 0}}, "HSE06 against r²SCAN": {"on_each_member's_sign": {"agree": 2, "disagree": 0}, "on_each_pair's_order": {"agree": 1, "disagree": 0}, "mean_difference": 0.25, "mean_absolute_difference_as_percent_of_the_mean_size": 0.1, "mean_absolute_difference_in_changes_between_members_as_percent_of_their_mean_size": 0.0}, "PBEsol against r²SCAN": {"on_each_member's_sign": {"agree": 2, "disagree": 0}, "on_each_pair's_order": {"agree": 1, "disagree": 0}, "mean_difference": -0.155, "mean_absolute_difference_as_percent_of_the_mean_size": 0.1, "mean_absolute_difference_in_changes_between_members_as_percent_of_their_mean_size": 1.1}}}, {"quantity": "shift from free CF2's C bonded to 2 F, in eV", "methods_and_checks": ["Plane-wave PAW DFT in VASP 6.6.1, as the difference of total energies with and without a core hole, corrected on a surface for the hole's periodic images. Each functional takes the same structure, which r²SCAN+rVV10 in our DFT code relaxed, mostly from a learned potential's proposal. Each element's binding energies are tied to one measured line, so the functionals' agreement on their size shows little, and it's their changes between members that test them. The runs have a frozen core, and on our test molecules r²SCAN's 2p shifts of Al, Si, P and S were on average 6 to 7% larger than all-electron PySCF's, by up to 0.6 eV, and some metals' were off by as large a share or more. A small shift whose initial- and final-state parts nearly cancel can be off by a larger one. A member with unlike atoms of an element gives the sort that its note names. Unless the quantity names an element, that atom can be of another element from one member to the next, as the one that binds comes first. Outside metals each face has its own zero, its vacuum level, so a change of binding energy between faces includes that of their potentials, and spectra wouldn't show it as it stands. Members can differ in their site and coverage, and their own records have the known errors."], "members": [{"member": "α-cristobalite SiO₂(101) with 4.9 F per nm²", "note": "1s of C in CF2, bonded to 2 F, and to F and Si of the surface; counted from free CF2's C bonded to 2 F; its sort is unchecked against measurements", "r²SCAN": -0.61, "HSE06": -0.73, "PBEsol": -0.68}, {"member": "amorphous SiO₂ with 4.1 F per nm²", "note": "1s of C in CF2, bonded to 2 F, and to O and Si of the surface; counted from free CF2's C bonded to 2 F; its sort is unchecked against measurements", "r²SCAN": -1.54, "HSE06": -1.66, "PBEsol": -1.61}], "agreement": {"margin": 0.1, "all methods": {"on_each_member's_sign": {"agree": 2, "disagree": 0}, "on_each_pair's_order": {"agree": 1, "disagree": 0}}, "HSE06 against r²SCAN": {"on_each_member's_sign": {"agree": 2, "disagree": 0}, "on_each_pair's_order": {"agree": 1, "disagree": 0}, "mean_difference": -0.12, "mean_absolute_difference_as_percent_of_the_mean_size": 11.2, "mean_absolute_difference_in_changes_between_members_as_percent_of_their_mean_size": 0.0}, "PBEsol against r²SCAN": {"on_each_member's_sign": {"agree": 2, "disagree": 0}, "on_each_pair's_order": {"agree": 1, "disagree": 0}, "mean_difference": -0.07, "mean_absolute_difference_as_percent_of_the_mean_size": 6.5, "mean_absolute_difference_in_changes_between_members_as_percent_of_their_mean_size": 0.0}}}, {"quantity": "F 1s binding energy from the clean face's vacuum level, in eV", "methods_and_checks": ["Plane-wave PAW DFT in VASP 6.6.1, as the difference of total energies with and without a core hole, corrected on a surface for the hole's periodic images. Each functional takes the same structure, which r²SCAN+rVV10 in our DFT code relaxed, mostly from a learned potential's proposal. Each element's binding energies are tied to one measured line, so the functionals' agreement on their size shows little, and it's their changes between members that test them. The runs have a frozen core, and on our test molecules r²SCAN's 2p shifts of Al, Si, P and S were on average 6 to 7% larger than all-electron PySCF's, by up to 0.6 eV, and some metals' were off by as large a share or more. A small shift whose initial- and final-state parts nearly cancel can be off by a larger one. A member with unlike atoms of an element gives the sort that its note names. Unless the quantity names an element, that atom can be of another element from one member to the next, as the one that binds comes first. Outside metals each face has its own zero, its vacuum level, so a change of binding energy between faces includes that of their potentials, and spectra wouldn't show it as it stands. Members can differ in their site and coverage, and their own records have the known errors."], "members": [{"member": "α-cristobalite SiO₂(101) with 4.9 F per nm²", "note": "1s of F in CF2, bonded to C; its sort is unchecked against measurements", "r²SCAN": 693.67, "HSE06": 693.7, "PBEsol": 693.64}, {"member": "amorphous SiO₂ with 4.1 F per nm²", "note": "1s of F in CF2, bonded to C; its sort is unchecked against measurements", "r²SCAN": 692.86, "HSE06": 692.87, "PBEsol": 692.82}], "agreement": {"margin": 0.1, "all methods": {"on_each_member's_sign": {"agree": 2, "disagree": 0}, "on_each_pair's_order": {"agree": 1, "disagree": 0}}, "HSE06 against r²SCAN": {"on_each_member's_sign": {"agree": 2, "disagree": 0}, "on_each_pair's_order": {"agree": 1, "disagree": 0}, "mean_difference": 0.02, "mean_absolute_difference_as_percent_of_the_mean_size": 0.0, "mean_absolute_difference_in_changes_between_members_as_percent_of_their_mean_size": 2.5}, "PBEsol against r²SCAN": {"on_each_member's_sign": {"agree": 2, "disagree": 0}, "on_each_pair's_order": {"agree": 1, "disagree": 0}, "mean_difference": -0.035, "mean_absolute_difference_as_percent_of_the_mean_size": 0.0, "mean_absolute_difference_in_changes_between_members_as_percent_of_their_mean_size": 1.2}}}, {"quantity": "shift from free CF2's F bonded to C, in eV", "methods_and_checks": ["Plane-wave PAW DFT in VASP 6.6.1, as the difference of total energies with and without a core hole, corrected on a surface for the hole's periodic images. Each functional takes the same structure, which r²SCAN+rVV10 in our DFT code relaxed, mostly from a learned potential's proposal. Each element's binding energies are tied to one measured line, so the functionals' agreement on their size shows little, and it's their changes between members that test them. The runs have a frozen core, and on our test molecules r²SCAN's 2p shifts of Al, Si, P and S were on average 6 to 7% larger than all-electron PySCF's, by up to 0.6 eV, and some metals' were off by as large a share or more. A small shift whose initial- and final-state parts nearly cancel can be off by a larger one. A member with unlike atoms of an element gives the sort that its note names. Unless the quantity names an element, that atom can be of another element from one member to the next, as the one that binds comes first. Outside metals each face has its own zero, its vacuum level, so a change of binding energy between faces includes that of their potentials, and spectra wouldn't show it as it stands. Members can differ in their site and coverage, and their own records have the known errors."], "members": [{"member": "α-cristobalite SiO₂(101) with 4.9 F per nm²", "note": "1s of F in CF2, bonded to C; counted from free CF2's F bonded to C; its sort is unchecked against measurements", "r²SCAN": -1.82, "HSE06": -1.77, "PBEsol": -1.89}, {"member": "amorphous SiO₂ with 4.1 F per nm²", "note": "1s of F in CF2, bonded to C; counted from free CF2's F bonded to C; its sort is unchecked against measurements", "r²SCAN": -2.63, "HSE06": -2.6, "PBEsol": -2.71}], "agreement": {"margin": 0.1, "all methods": {"on_each_member's_sign": {"agree": 2, "disagree": 0}, "on_each_pair's_order": {"agree": 1, "disagree": 0}}, "HSE06 against r²SCAN": {"on_each_member's_sign": {"agree": 2, "disagree": 0}, "on_each_pair's_order": {"agree": 1, "disagree": 0}, "mean_difference": 0.04, "mean_absolute_difference_as_percent_of_the_mean_size": 1.8, "mean_absolute_difference_in_changes_between_members_as_percent_of_their_mean_size": 2.5}, "PBEsol against r²SCAN": {"on_each_member's_sign": {"agree": 2, "disagree": 0}, "on_each_pair's_order": {"agree": 1, "disagree": 0}, "mean_difference": -0.075, "mean_absolute_difference_as_percent_of_the_mean_size": 3.4, "mean_absolute_difference_in_changes_between_members_as_percent_of_their_mean_size": 1.2}}}, {"quantity": "shift from the substrate's own line, of a surface atom that the species has changed, in eV", "methods_and_checks": ["Plane-wave PAW DFT in VASP 6.6.1, as the difference of total energies with and without a core hole, corrected on a surface for the hole's periodic images. Each functional takes the same structure, which r²SCAN+rVV10 in our DFT code relaxed, mostly from a learned potential's proposal. Each element's binding energies are tied to one measured line, so the functionals' agreement on their size shows little, and it's their changes between members that test them. The runs have a frozen core, and on our test molecules r²SCAN's 2p shifts of Al, Si, P and S were on average 6 to 7% larger than all-electron PySCF's, by up to 0.6 eV, and some metals' were off by as large a share or more. A small shift whose initial- and final-state parts nearly cancel can be off by a larger one. A member with unlike atoms of an element gives the sort that its note names. Unless the quantity names an element, that atom can be of another element from one member to the next, as the one that binds comes first. Outside metals each face has its own zero, its vacuum level, so a change of binding energy between faces includes that of their potentials, and spectra wouldn't show it as it stands. Members can differ in their site and coverage, and their own records have the known errors."], "members": [{"member": "α-cristobalite SiO₂(101) with 4.9 F per nm²", "note": "2p3/2 of surface Si bonded to 3 O, and to C of the species; its sort is unchecked against measurements", "r²SCAN": -0.39, "HSE06": -0.35, "PBEsol": -0.36}, {"member": "amorphous SiO₂ with 4.1 F per nm²", "note": "2p3/2 of surface Si bonded to 3 O, and to C of the species; its sort is unchecked against measurements", "r²SCAN": -0.56, "HSE06": -0.52, "PBEsol": -0.53}], "agreement": {"margin": 0.1, "all methods": {"on_each_member's_sign": {"agree": 2, "disagree": 0}, "on_each_pair's_order": {"agree": 1, "disagree": 0}}, "HSE06 against r²SCAN": {"on_each_member's_sign": {"agree": 2, "disagree": 0}, "on_each_pair's_order": {"agree": 1, "disagree": 0}, "mean_difference": 0.04, "mean_absolute_difference_as_percent_of_the_mean_size": 8.4, "mean_absolute_difference_in_changes_between_members_as_percent_of_their_mean_size": 0.0}, "PBEsol against r²SCAN": {"on_each_member's_sign": {"agree": 2, "disagree": 0}, "on_each_pair's_order": {"agree": 1, "disagree": 0}, "mean_difference": 0.03, "mean_absolute_difference_as_percent_of_the_mean_size": 6.3, "mean_absolute_difference_in_changes_between_members_as_percent_of_their_mean_size": 0.0}}}]}